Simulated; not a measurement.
{"formula": "Fe3RhAl4", "space_group": "P4/mmm", "property": "magnetic ground state among collinear orders", "method": {"name": "r²SCAN", "program": "dft", "known_error": "On metals of V to Ni other than oxides and halides in our tests, it told rightly whether a magnet has a net moment or is an antiferromagnet in 82 of 96, made strong magnets' net moments 14% too large on average, and gave moments to 13 of 22 that have no magnetic order. Its competing phases and elements may have used any of our builds. Put on one zero, their energies agreed within 0.13 meV per atom in nine of ten, but about one magnetic run in fifty ended in another state."}, "notes": ["The moments are spins alone, and a site's is that within a sphere whose radius is about 0.4 of its atom's shortest bond.", "A label such as Fe1 counts that element's sites, in the structure's order.", "r²SCAN puts the magnetic metals Cr, Fe and Co too low in energy beside many of their compounds, so one that has been made can seem unstable, most of all where that element is among its competing phases.", "Plain r²SCAN's moments in the antiferromagnetic metals that we tested were about right where the measured ones are large, but 1 to 2 μB too high where those are about 2 μB or less. Plain r²SCAN also gives moments, small or large, to many metals that have no magnetic order."], "caution": "Some of these results are doubtful; see the notes after them.", "values": {"magnetic_order": "antiferromagnetic", "kind_of_order_is_decided_in_this_method": true, "net_moment_μB_per_formula_unit": 0.0, "site_moments_μB": {"Fe1": [2.23, -2.23], "Fe2": [2.16, -2.16], "Rh": [0.15, -0.15]}, "list_of_orders": [{"order": "an order that has the ground state's share of opposed spins among its nearest pairs (spins opposed in all of the Fe1–Fe1 pairs at 2.82 Å, none of the Fe1–Fe2 pairs at 3.25 Å and none of the Fe2–Fe2 pairs at 6.37 Å)", "energy_meV_per_magnetic_atom": -79}, {"order": "spins opposed in all of the Fe1–Fe1 pairs at 2.82 Å, none of the Fe1–Fe2 pairs at 3.25 Å and all of the Fe2–Fe2 pairs at 6.37 Å", "energy_meV_per_magnetic_atom": -34}, {"order": "spins opposed in none of the Fe1–Fe1 pairs at 2.82 Å, all of the Fe1–Fe2 pairs at 3.25 Å and none of the Fe2–Fe2 pairs at 6.37 Å", "energy_meV_per_magnetic_atom": -11.1}, {"order": "parallel spins", "energy_meV_per_magnetic_atom": 0}]}, "structure": {"cell": {"a": 2.822, "c": 12.861}, "sites": [["Fe", "1a", 0, 0, 0], ["Fe", "2g", 0, 0, 0.2524], ["Rh", "1b", 0, 0, 0.5], ["Al", "2h", 0.5, 0.5, 0.1263], ["Al", "2h", 0.5, 0.5, 0.3767]], "relaxed_in": "r²SCAN", "starting_structure": "a calculated one from the Alexandria database"}, "ground_state": {"method": "r²SCAN", "program": "dft", "energy_above_hull_meV_per_atom": 40}, "notes_on_the_results": {"notes": ["By their coarse meshes of k-points, the list's energies can be several meV off.", "Spins are opposed in all of the Fe1–Fe1 pairs at 2.82 Å and in all of the Fe2–Fe2 pairs at 2.82 Å. The spins form alternating (110) layers, 2.0 Å apart.", "This is the lowest state found from 35 collinear starts and from another calculation's result. The list's distances and energies, per Fe, are from rougher runs with fewer k-points, on one structure close to the final one. With the two compared states relaxed and with the full k-points, this state lies 73 meV per Fe below parallel spins. The list leaves out further states.", "Parallel spins end 18.1 meV per Fe lower from a later start than from an earlier one, which may come from another structure, other moments or another filling of the orbitals.", "The search for the ground state also went on from the structure and moments of another calculation of this crystal, which had ended lower than its usual starts, and whose times aren't counted here. That calculation began from its own structure, in space group P4/mmm, which may have been a measured one."]}}